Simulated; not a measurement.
{"series": "Responses to fields and strains: ZrO2 with 1 X on cation sites and 1 anion vacancy, in a cell of 32 formula units, as a (111) film at -1% strain", "what_changes": "the element X", "about": "These values are gathered from the members' own records, and the series may have further members that aren't given here. A pair of members is compared in the methods that have both. The methods disagree on it if two put it in opposite orders, each by more than any stated margin, and it's otherwise too close to tell if one is within that margin. Signs are counted likewise. A percentage is null where the mean size is within the margin. Agreement between methods doesn't show that they're right.", "quantities": [{"quantity": "the polar phase's static permittivity normal to the film", "methods_and_checks": ["DFT, for one domain at 0 K, from structures that the learned potential PET-MAD proposed. Each functional has its own relaxations. Against measurements, the static permittivity of stress-free cells in r²SCAN+rVV10 had errors of −31 to +145% (8 values) in HfO2 and its alloys and −11 to +27% (6 values) in ZrO2 and its alloys."], "members": [{"member": "Sr", "r²SCAN+rVV10": 25.5, "r²SCAN": 26.5, "PBEsol": 27.0, "LDA": 25.1}, {"member": "Mg", "r²SCAN+rVV10": 25.3, "r²SCAN": 26.1, "PBEsol": 26.6, "LDA": 24.9}, {"member": "Ca", "r²SCAN+rVV10": 25.6, "r²SCAN": 26.5, "PBEsol": 26.9, "LDA": 25.2}, {"member": "Ba", "r²SCAN+rVV10": 25.4, "r²SCAN": 26.4, "PBEsol": 26.8, "LDA": 25.0}], "agreement": {"margin": 0.3, "all methods": {"on_each_member's_sign": {"agree": 4, "disagree": 0}, "on_each_pair's_order": {"agree": 0, "disagree": 0, "too_close_to_tell": 6}}, "r²SCAN against r²SCAN+rVV10": {"on_each_member's_sign": {"agree": 4, "disagree": 0}, "on_each_pair's_order": {"agree": 0, "disagree": 0, "too_close_to_tell": 6}, "mean_difference": 0.925, "mean_absolute_difference_as_percent_of_the_mean_size": 3.6, "mean_absolute_difference_in_changes_between_members_as_percent_of_their_mean_size": null}, "PBEsol against r²SCAN+rVV10": {"on_each_member's_sign": {"agree": 4, "disagree": 0}, "on_each_pair's_order": {"agree": 0, "disagree": 0, "too_close_to_tell": 6}, "mean_difference": 1.38, "mean_absolute_difference_as_percent_of_the_mean_size": 5.4, "mean_absolute_difference_in_changes_between_members_as_percent_of_their_mean_size": null}, "LDA against r²SCAN+rVV10": {"on_each_member's_sign": {"agree": 4, "disagree": 0}, "on_each_pair's_order": {"agree": 0, "disagree": 0, "too_close_to_tell": 6}, "mean_difference": -0.4, "mean_absolute_difference_as_percent_of_the_mean_size": 1.6, "mean_absolute_difference_in_changes_between_members_as_percent_of_their_mean_size": null}}}, {"quantity": "the polar phase's e33, in C/m²", "methods_and_checks": ["DFT, for one domain at 0 K, from structures that the learned potential PET-MAD proposed. Each functional has its own relaxations. Signs are for an axis along the polarisation, as counted from the fluorite structure. This quantity wasn't checked against measurements in HfO2 or ZrO2."], "members": [{"member": "Sr", "r²SCAN+rVV10": -1.88, "r²SCAN": -1.61, "PBEsol": -1.75, "LDA": -2.1}, {"member": "Mg", "r²SCAN+rVV10": -1.71, "r²SCAN": -1.51, "PBEsol": -1.61, "LDA": -1.9}, {"member": "Ca", "r²SCAN+rVV10": -1.74, "r²SCAN": -1.48, "PBEsol": -1.61, "LDA": -1.92}, {"member": "Ba", "r²SCAN+rVV10": -1.94, "r²SCAN": -1.66, "PBEsol": -1.83, "LDA": -2.23}], "agreement": {"margin": 0.015, "all methods": {"on_each_member's_sign": {"agree": 4, "disagree": 0}, "on_each_pair's_order": {"agree": 5, "disagree": 1}}, "r²SCAN against r²SCAN+rVV10": {"on_each_member's_sign": {"agree": 4, "disagree": 0}, "on_each_pair's_order": {"agree": 5, "disagree": 1}, "mean_difference": 0.252, "mean_absolute_difference_as_percent_of_the_mean_size": 13.9, "mean_absolute_difference_in_changes_between_members_as_percent_of_their_mean_size": 30.1}, "PBEsol against r²SCAN+rVV10": {"on_each_member's_sign": {"agree": 4, "disagree": 0}, "on_each_pair's_order": {"agree": 5, "disagree": 0, "too_close_to_tell": 1}, "mean_difference": 0.117, "mean_absolute_difference_as_percent_of_the_mean_size": 6.5, "mean_absolute_difference_in_changes_between_members_as_percent_of_their_mean_size": 13.3}, "LDA against r²SCAN+rVV10": {"on_each_member's_sign": {"agree": 4, "disagree": 0}, "on_each_pair's_order": {"agree": 6, "disagree": 0}, "mean_difference": -0.22, "mean_absolute_difference_as_percent_of_the_mean_size": 12.1, "mean_absolute_difference_in_changes_between_members_as_percent_of_their_mean_size": 43.4}}}, {"quantity": "the polar phase's d33 with its plane clamped, in pm/V", "methods_and_checks": ["DFT, for one domain at 0 K, from structures that the learned potential PET-MAD proposed. Each functional has its own relaxations. Signs are for an axis along the polarisation, as counted from the fluorite structure. This quantity wasn't checked against measurements in HfO2 or ZrO2."], "members": [{"member": "Sr", "r²SCAN+rVV10": -3.65, "r²SCAN": -3.93, "PBEsol": -3.59, "LDA": -3.29}, {"member": "Mg", "r²SCAN+rVV10": -2.8, "r²SCAN": -3.15, "PBEsol": -2.7, "LDA": -2.31}, {"member": "Ca", "r²SCAN+rVV10": -3.23, "r²SCAN": -3.45, "PBEsol": -3.09, "LDA": -2.75}, {"member": "Ba", "r²SCAN+rVV10": -3.54, "r²SCAN": -3.81, "PBEsol": -3.51, "LDA": -3.25}], "agreement": {"margin": 0.05, "all methods": {"on_each_member's_sign": {"agree": 4, "disagree": 0}, "on_each_pair's_order": {"agree": 5, "disagree": 0, "too_close_to_tell": 1}}, "r²SCAN against r²SCAN+rVV10": {"on_each_member's_sign": {"agree": 4, "disagree": 0}, "on_each_pair's_order": {"agree": 6, "disagree": 0}, "mean_difference": -0.28, "mean_absolute_difference_as_percent_of_the_mean_size": 8.5, "mean_absolute_difference_in_changes_between_members_as_percent_of_their_mean_size": 14.0}, "PBEsol against r²SCAN+rVV10": {"on_each_member's_sign": {"agree": 4, "disagree": 0}, "on_each_pair's_order": {"agree": 6, "disagree": 0}, "mean_difference": 0.0825, "mean_absolute_difference_as_percent_of_the_mean_size": 2.5, "mean_absolute_difference_in_changes_between_members_as_percent_of_their_mean_size": 12.9}, "LDA against r²SCAN+rVV10": {"on_each_member's_sign": {"agree": 4, "disagree": 0}, "on_each_pair's_order": {"agree": 5, "disagree": 0, "too_close_to_tell": 1}, "mean_difference": 0.405, "mean_absolute_difference_as_percent_of_the_mean_size": 12.3, "mean_absolute_difference_in_changes_between_members_as_percent_of_their_mean_size": 25.2}}}, {"quantity": "the tetragonal phase's static permittivity normal to the film, with its fourfold axis at about 55° to the film's normal", "methods_and_checks": ["DFT, for one domain at 0 K, from structures that the learned potential PET-MAD proposed. Each functional has its own relaxations. Against measurements, the static permittivity of stress-free cells in r²SCAN+rVV10 had errors of −31 to +145% (8 values) in HfO2 and its alloys and −11 to +27% (6 values) in ZrO2 and its alloys."], "members": [{"member": "Sr", "note": "In r²SCAN the tetragonal cell has distorted with the cell's own period, and only 74% of the Hf and Zr that could have eight bonds keep them. That can halve its permittivity. The other methods are in a less distorted form.", "r²SCAN+rVV10": 95.2, "r²SCAN": 42.2, "PBEsol": 105.5, "LDA": 50.4}, {"member": "Mg", "r²SCAN+rVV10": 61.3, "r²SCAN": 79.3, "PBEsol": 66.5, "LDA": 44.6}, {"member": "Ca", "r²SCAN+rVV10": 57.6, "r²SCAN": 73.3, "PBEsol": 61.3, "LDA": 43.6}, {"member": "Ba", "note": "In r²SCAN the tetragonal cell has distorted with the cell's own period, and only 70% of the Hf and Zr that could have eight bonds keep them. That can halve its permittivity. The other methods are in a less distorted form. The tetragonal phase's ions don't respond linearly to fields of ±1 MV/cm in r²SCAN+rVV10, so its linear values may hold only for much smaller ones.", "r²SCAN+rVV10": 66.5, "r²SCAN": 39.3, "PBEsol": 76.1, "LDA": 63.4}], "agreement": {"margin": 0.4, "all methods": {"on_each_member's_sign": {"agree": 4, "disagree": 0}, "on_each_pair's_order": {"agree": 1, "disagree": 5}}, "r²SCAN against r²SCAN+rVV10": {"on_each_member's_sign": {"agree": 4, "disagree": 0}, "on_each_pair's_order": {"agree": 2, "disagree": 4}, "mean_difference": -11.6, "mean_absolute_difference_as_percent_of_the_mean_size": 40.6, "mean_absolute_difference_in_changes_between_members_as_percent_of_their_mean_size": 216.9}, "PBEsol against r²SCAN+rVV10": {"on_each_member's_sign": {"agree": 4, "disagree": 0}, "on_each_pair's_order": {"agree": 6, "disagree": 0}, "mean_difference": 7.2, "mean_absolute_difference_as_percent_of_the_mean_size": 10.3, "mean_absolute_difference_in_changes_between_members_as_percent_of_their_mean_size": 20.5}, "LDA against r²SCAN+rVV10": {"on_each_member's_sign": {"agree": 4, "disagree": 0}, "on_each_pair's_order": {"agree": 5, "disagree": 1}, "mean_difference": -19.6, "mean_absolute_difference_as_percent_of_the_mean_size": 28.0, "mean_absolute_difference_in_changes_between_members_as_percent_of_their_mean_size": 108.3}}}]}